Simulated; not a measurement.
{"formula": "Ca2Ti3O8", "space_group": "C2/m", "property": "point defect", "of": {"defect": "interstitial H"}, "method": {"name": "DD-RSH-CAM supercell at one k-point, with the atoms held where r²SCAN left them after a search in PBEsol, and corrected for its size", "program": "Our DFT code for the hybrid's energies, with VASP 6.6.1 for the search and the defect's orbitals, our DFT code for the band gap and the permittivities, and pydefect 0.10.1 for the correction", "known_error": "This sort of defect wasn't checked systematically, but donors' levels deeper than 0.1 eV were 0.4 eV from measured ones on average, and anion vacancies' 0.2 eV. Those checks against measurement, and any on this hybrid's levels in the notes, took its energies from VASP, and weren't repeated with our DFT code's, which are used here."}, "notes": ["Charges from +1 to −1 were calculated, in a supercell of 78 atoms whose images lie 10.1 Å apart. There, at one mean-value k-point, away from Γ, VASP relaxed eleven defect structures with PBEsol, and then, with r²SCAN, the best at each charge that the defect held. A relaxation stops, often at its first step in the second functional, once it is predicted to gain under 4 meV more in the first or 8 meV in the second, and that gain is counted. One that runs out of steps may have up to 50 meV left. The size correction (after Kumagai and Oba) uses a static permittivity of 11 to 65 by axis.", "Only its likeliest places were calculated, so a lower one may have been missed. Only the nearest neighbours are listed, so longer bonds may be left out.", "The remaining notes are on the crystal's structure and ground state.", "In a wide-gap oxide of Ti, V, Nb, Ta, Mo or W, the gap in r²SCAN is typically 0 to 15% below the measured edge of absorption, by our tests."], "caution": "Some of these results are doubtful; see the notes after them.", "structure": {"cell": {"a": 11.134, "b": 6.07, "c": 5.05, "beta": 110.51}, "sites": [["Ca", "4i", 0.2747, 0, 0.8382], ["Ti", "2a", 0, 0, 0], ["Ti", "4h", 0, 0.2662, 0.5], ["O", "4i", 0.0994, 0, 0.4054], ["O", "4i", 0.3965, 0, 0.548], ["O", "8j", 0.1037, 0.2201, 0.8933]], "relaxed_in": "r²SCAN", "starting_structure": "a calculated one from the Materials Project"}, "values": {"host_band_gap_eV": 5.85, "stable_charges": [1, 0, -1], "further_charges_may_be_stable": true, "transition_levels": [{"charges": "+1/0", "above_valence_band_eV": 4.59, "below_conduction_band_eV": 1.27}, {"charges": "0/-1", "above_valence_band_eV": 5.85, "below_conduction_band_eV": 0.01}]}, "ground_state": {"method": "r²SCAN", "program": "our DFT code", "energy_above_hull_meV_per_atom": 9, "magnetic_order": "none"}, "notes_on_the_results": {"notes": ["VASP then ran DD-RSH-CAM on three of the defect's structures and on the perfect cell, with the atoms held. Those are the states that were stable in r²SCAN or might become so, and the hybrid hasn't tested any other charge. The valence-band top is the perfect cell's highest level, moved by r²SCAN's step from its k-point to the true top, and the gap of 5.9 eV is DD-RSH-CAM's by our DFT code. DD-RSH-CAM's share of exact exchange falls from 100% at short range to 22% at long range, which is the inverse of the crystal's electronic permittivity, and is half way between at 0.3 Å. Where a band edge is made of d levels whose shell isn't full, DD-RSH-CAM's gap can be far too wide: by 1 to 3 eV in the monoxides from MnO to NiO (Liu et al., 2020, J. Phys.: Condens. Matter 32, 015502). In our tests it is 0.7 eV too wide in TiO₂, whose shell is empty, and in LiCoO₂, whose cobalt has no moment, it is 6.5 eV where HSE06 gives 4.2. Our DFT code then ran each of VASP's DD-RSH-CAM supercells again, with its own PAW files, starting from VASP's spins, and sought no other spin. The hybrid's energies and forces, the potentials for its size corrections and the perfect cell's levels are all our DFT code's. VASP's runs give only the shapes and heights of the defect's orbitals, which decide whether a state counts, and the atoms' shares of the spin.", "As the Fermi level rises through the gap, the defect's charge goes from +1 to 0, then −1. (+1/0) lies 4.59 eV above the valence-band top and 1.27 eV below the conduction-band bottom. (0/−1) lies 5.85 eV above the valence-band top and 0.01 eV below the conduction-band bottom.", "Counting from the valence-band top, the study from r²SCAN's energies, in HSE06's gap of 4.4 eV, has (+1/0) at 3.73 eV. That puts (+1/0) 0.68 eV below HSE06's conduction-band bottom. That study's energy at a charge of 0 isn't plain r²SCAN's, whose self-interaction tends to spread a carrier. The trapped electron's energy is taken from its orbital, as calculated in the same structure without that carrier.", "At a charge of +1, it has 1 O at 0.97 Å. At a charge of 0, with one unpaired electron and 91% of the atoms' spin on one Ti, it has 1 O at 0.98 Å. At a charge of −1, it has 1 Ti at 1.74 Å, 1 O at 2.04 Å and 1 Ca at 2.20 Å.", "At a charge of 0, DD-RSH-CAM leaves a force of 1.1 eV/Å, net of any in the perfect cell, on an atom, so that state might gain up to some tenths of an eV by relaxing. With self-interaction taken out, the study in r²SCAN traps an electron 0.68 eV from the conduction-band bottom, at a charge of 0. Methods can differ by half an eV or more on such a carrier, even on one structure.", "No starting structure put a second electron into the first one's distortion, so a state with two may lie lower than any here, which would deepen its level or add one.", "The level (0/−1) lies so near the conduction-band bottom that the charge −1 may not be stable. In the study in r²SCAN, the last electron at a charge of −1 is bound hardly more deeply, if at all, than one that traps itself in the perfect crystal, which gains 0.53 eV with its self-interaction avoided. So it may belong or pass to the host, and that charge may not be stable."]}, "run_times": {"this_property": ["Our DFT code, r²SCAN DFPT permittivity and Born charges with their ground state (13 atoms, 60 k-points, further k-points of its own for the field's response): 29 s on 4 vCPUs (Intel Xeon Platinum 8375C).", "Our DFT code, RPA@r²SCAN dielectric matrix at one q-point with its ground state (13 atoms, 4 k-points, 667 empty bands, 150 eV screening cutoff): 12 s on 16 vCPUs (Intel Xeon).", "Our DFT code, DD-RSH-CAM single point (13 atoms, 32 k-points): 19 s on 16 vCPUs (AMD EPYC).", "Our DFT code, DD-RSH-CAM's screened stand-in single point with band energies (13 atoms, 32 k-points, bands at 7 k-points): 75 s on 16 vCPUs (AMD EPYC).", "Our DFT code, r²SCAN single point (13 atoms, 60 k-points): 7 s on 4 vCPUs (Intel Xeon 6975P-C).", "Our DFT code, HSE06 single point with band energies (13 atoms, 32 k-points, bands at 7 k-points): 51 s on 16 vCPUs (AMD EPYC).", "Our DFT code, r²SCAN single point with band energies (13 atoms, 135 k-points, bands at 4 k-points): 11 s on 4 vCPUs (AMD EPYC).", "Our DFT code, r²SCAN DFPT Γ-point phonons, permittivity and Born charges with their ground state (13 atoms, 60 k-points, further k-points of its own for the field's response): 38 s on 4 vCPUs (AMD EPYC 9R45).", "pydefect, finite-size charge corrections, 22 runs: 2 to 4 s each on 4 vCPUs (AMD EPYC), summing to 60 s.", "Our DFT code, DD-RSH-CAM single point of a supercell, 4 runs (1 k-point): from 4.7 min (79 atoms) to 36 min (79 atoms, spin-polarised) on 4 vCPUs (Intel Xeon), summing to 61 min.", "Its runs, timed or not, include those on the perfect crystal, and the semilocal search for the defect's structures."]}}